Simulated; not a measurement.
{"formula": "Cs2TlCu2F7", "space_group": "I4/mmm", "property": "band gap", "method": {"name": "HSE06, without phonons or spin–orbit coupling", "program": "dft", "known_error": "In our tests on 44 magnetic insulators of 3d metals, HSE06 missed the measured gap, mostly an edge of absorption, by 0.7 eV on average, and was usually too wide."}, "notes": ["Spin–orbit coupling, which is left out, may narrow this gap.", "In our tests on 202 insulators with thallium, it took 0.15 eV off the gap in the median, and up to 1.0.", "Excitations within a partly filled d shell can absorb light far below this gap.", "HSE06 with spin–orbit coupling isn't set up here for magnets.", "Coordinates of k are in the reciprocal axes of the conventional cell.", "The remaining notes are on the crystal's structure and ground state.", "Without a U, r²SCAN can turn an insulating oxide or halide with moments into a metal.", "r²SCAN can give a metal moments that are too large, or that the real one lacks, and can choose the wrong order."], "caution": "The crystal's structure or ground state is in some doubt; see the notes after the results.", "values": {"band_gap_eV": 2.94, "gap_type": "indirect", "valence_top_at": "zone-boundary point k = (0.5, 0.5, 0)", "conduction_bottom_at": "Γ", "least_direct_gap_eV": 3.72, "least_direct_gap_at": "zone-boundary point k = (0, 0, 1)", "band_gap_with_spin_orbit_eV": null, "sizes_of_the_largest_moments_within_atomic_spheres_μB": {"Cu": 0.83}}, "structure": {"cell": {"a": 4.268, "c": 22.013}, "sites": [["Cs", "4e", 0, 0, 0.1822], ["Tl", "2a", 0, 0, 0], ["Cu", "4e", 0, 0, 0.4124], ["F", "2b", 0, 0, 0.5], ["F", "4e", 0, 0, 0.3263], ["F", "8g", 0, 0.5, 0.0882]], "relaxed_in": "r²SCAN", "starting_structure": "a calculated one from the Alexandria database"}, "ground_state": {"method": "r²SCAN", "program": "dft", "energy_above_hull_meV_per_atom": 39, "band_gap_eV": 0.0, "band_gap_with_spin_orbit_eV": 0.0, "magnetic_order": "antiferromagnetic"}, "notes_on_the_results": {"notes": ["The structure was relaxed as a metal's, since r²SCAN leaves it no gap.", "The remaining notes are on the crystal's structure and ground state.", "The Cu ions lie on a symmetry axis and, by a rough count from the net moment, may have their d level partly filled, and no run started from a Jahn–Teller distortion that alternates from ion to ion. So r²SCAN could have missed a gap that needs such a distortion, or an order of the orbitals or charges."]}, "run_times": {"this_property": ["HSE06 single point with band energies (12 atoms, 147 k-points, bands at 3 k-points, spin-polarised): 1.8 min on 16 vCPUs (Intel Xeon)."]}}